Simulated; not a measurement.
{"property": "XPS core-level shifts at a defect", "host": "Hf₀.₅Zr₀.₅O₂ in hafnia's polar orthorhombic form, with Hf and Zr in alternate (001) planes", "formula": "HfZrO4", "space_group": "Pc", "defect": "a vacancy of Hf", "symbol": "v_Hf(-4)", "charge": -4, "series": ["Core-level shifts of the host's atoms around native defects in Hf₀.₅Zr₀.₅O₂ in hafnia's polar orthorhombic form, with Hf and Zr in alternate (001) planes"], "method": "Every value is calculated by DFT, and not measured, in the plane-wave PAW program VASP 6.6.1. The cell has 144 sites, on a lattice from r²SCAN in our DFT code, with one mean-value k-point, a cutoff of 410 eV and the PAW files Hf_sv_GW, O and Zr_sv. The start is the lowest state of this charge in an earlier search of many sites, shapes and spins, in r²SCAN and HSE06. Its relaxation is in the meta-GGA r²SCAN, as a closed shell. That state's bonds, charges and core levels are used to choose at most three atoms, within 5.5 Å of the defect. On that structure, r²SCAN, the screened hybrid HSE06 and the GGA PBEsol give each one's binding energy as the difference of two total energies (ΔSCF), without and with a whole core hole. Its electron leaves the cell, the valence electrons relax, and the atoms and the other core electrons are held. The hole has no spin, and there is no spin–orbit coupling. Such an energy holds a constant of the PAW file, so only its shift is given, from a reference in the same supercell. Our own code aligns each cell with the perfect one by its far atoms' core levels, and takes out the potential of a charged defect's images, as Kumagai and Oba's point charges (Phys. Rev. B 89, 195205) in the crystal's calculated static permittivity. Bader charges are from critic2, with the smooth valence density summed in the whole density's basins, so they can differ from all-electron ones. The warm-ups start from neutral atoms' density, which in a charged cell draws a harmless warning from VASP's mixer (BRMIX).", "definitions": "A positive shift is to a higher binding energy. It's that between two peaks of one sample, with one Fermi level, in the limit of few defects. A defect that moves the Fermi level also moves all the peaks together, which isn't counted. A charged defect's own potential is counted, with no screening by free carriers or by a nearby defect of the other sign. The initial-state part is from the Kohn–Sham core level in the ground state, and the screening part is the rest, which is negative where the electrons screen the hole better than at the reference. The final state is the one that an SCF with a closed shell reached, and there are no satellites, widths or intensities. Few atoms lie beside a dilute defect, so a shift doesn't show that its peak could be seen. A small v is a vacancy.", "lab_check": "This method missed its lab check, whose mark was a mean miss of 25%. On 36 shifts of a host's atom with one or two known bonds changed, r²SCAN's mean miss was 0.63 eV, or 56% of the measured shifts' mean size (59% in HSE06 and 52% in PBEsol). Of the 34 that were measured at 0.3 eV or more, it gave 33 the right sign and 1 almost no shift, but it gave the smaller shift of Si–H in silicon the wrong sign. All are lines of O, C, Si, Ge or As, so no metal's line was checked, and none was measured at a lone defect in a bulk crystal. They are of the same bond at a surface, at an interface or in a film, where its strain, screening and charge differ. Our shift was too large in 13 of the 14 where our defect was charged (mostly O–H), and too small in 15 of the 22 where it was neutral. On 6 shifts between two forms of a guest, mostly in heavily doped or implanted samples, r²SCAN's mean miss was 2.55 eV (89%), with every sign right. Most of that miss is from two shifts in SiO₂ between forms of opposite charge, which it made about 2.5 times too large.", "known_error": "In our tests in r²SCAN, a cell about twice as large moved 35 shifts at 16 charged defects by a mean 0.02 eV (1.5% of their mean size) and at most 0.08, and 12 shifts at 6 neutral ones by a mean 0.04 eV (6%) and at most 0.15, at a deep defect in silicon. A cutoff of 600 eV with harder PAW files for the light elements moved 20 shifts by a mean 0.01 eV (0.7%). Like atoms' core levels in the perfect cells differ by up to 0.04 eV, and mostly by under 0.01, so a shift of under 0.1 eV means little. Searching 61 defects again, with three times the random moves, found a lower state at 7 of their 183 stable charges (4%).", "notes": ["In our tests on a few gas molecules, this PAW file for Hf, with its frozen core, made Hf 4f shifts from the HfO₂ molecule's line about 0.3 eV (19%) larger than all-electron ΔSCF's in PySCF."], "lines": [{"line": "O 1s", "atom": "O1", "which": "the O whose bonds the defect changes most, or one of several such, which is on or near a site of its own, 2.2 Å from the nearest part of the defect", "neighbours_in_r²SCAN": "1 Zr at 1.96 Å and 1 Hf at 1.99 Å", "Bader_charge_in_r²SCAN_e": -1.22, "against": "the line of O on the same kind of site in the perfect crystal", "shift_eV": {"r²SCAN": -1.39, "HSE06": -1.45, "PBEsol": -1.33}, "shift_from_the_mean_line_of_all_its_sites_eV": {"r²SCAN": -1.61, "HSE06": -1.69, "PBEsol": -1.56}, "agreement_between_methods": "The three methods agree on the sign. They span 0.12 eV, or 9% of their mean size.", "parts_in_r²SCAN_eV": {"initial_state": -1.23, "screening": -0.16}, "alignment_and_images_included_in_r²SCAN_eV": -0.73, "reference_sites_in_r²SCAN": [{"share": 0.25, "neighbours": "2 Hf at 2.12 to 2.24 Å and 2 Zr at 2.15 to 2.26 Å", "Bader_charge_e": -1.34, "shift_from_the_mean_eV": 0.21}, {"share": 0.25, "neighbours": "2 Hf at 2.13 to 2.25 Å and 2 Zr at 2.13 to 2.26 Å", "Bader_charge_e": -1.34, "shift_from_the_mean_eV": 0.23}, {"is_this_atom's": true, "share": 0.25, "neighbours": "2 Hf at 2.04 to 2.13 Å and 1 Zr at 2.17 Å", "Bader_charge_e": -1.32, "shift_from_the_mean_eV": -0.22}, {"share": 0.25, "neighbours": "2 Zr at 2.04 to 2.16 Å and 1 Hf at 2.13 Å", "Bader_charge_e": -1.32, "shift_from_the_mean_eV": -0.22}]}, {"line": "Zr 3d", "atom": "Zr16", "which": "of the Zr at and around the defect, the one with the largest initial-state shift, which is on or near a site of its own, 3.6 Å from the nearest part of the defect", "neighbours_in_r²SCAN": "7 O at 1.96 to 2.43 Å", "Bader_charge_in_r²SCAN_e": 2.63, "against": "the line of Zr in the perfect crystal", "shift_eV": {"r²SCAN": -0.84, "HSE06": -0.87, "PBEsol": -0.82}, "agreement_between_methods": "The three methods agree on the sign. They span 0.05 eV, or 6% of their mean size.", "parts_in_r²SCAN_eV": {"initial_state": -0.86, "screening": 0.02}, "alignment_and_images_included_in_r²SCAN_eV": -0.7, "reference_sites_in_r²SCAN": [{"neighbours": "7 O at 2.04 to 2.26 Å", "Bader_charge_e": 2.67}]}, {"line": "Hf 4f", "atom": "Hf13", "which": "of the Hf at and around the defect, the one with the largest initial-state shift, which is on or near a site of its own, 3.5 Å from the nearest part of the defect", "neighbours_in_r²SCAN": "7 O at 2.05 to 2.23 Å", "Bader_charge_in_r²SCAN_e": 2.64, "against": "the line of Hf in the perfect crystal", "shift_eV": {"r²SCAN": -0.78, "HSE06": -0.82, "PBEsol": -0.76}, "agreement_between_methods": "The three methods agree on the sign. They span 0.06 eV, or 8% of their mean size.", "parts_in_r²SCAN_eV": {"initial_state": -0.77, "screening": -0.01}, "alignment_and_images_included_in_r²SCAN_eV": -0.71, "reference_sites_in_r²SCAN": [{"neighbours": "7 O at 2.04 to 2.25 Å", "Bader_charge_e": 2.66}]}], "structure_in_r²SCAN": {"shape": "A 7-fold site of Hf is empty.", "largest_force_eV_per_Å": 0.03, "triplet_above_the_closed_shell_at_this_structure_and_k_point_eV": 4.48, "nearest_and_most_shifted_atoms": {"columns": "atom, x, y and z (Å from the defect's middle), Bader charge (e), and initial-state shift (eV; Hf 4f, O 1s and Zr 3d) from its own site in the perfect crystal, or for one of the defect's own atoms from its reference", "rows": ["O1 -0.993 1.777 -0.792 -1.22 -1.23", "O2 -1.536 -1.031 1.304 -1.26 -1.23", "O3 1.795 1.149 -0.890 -1.24 -1.10", "O4 1.315 -1.481 1.352 -1.27 -1.14", "O5 1.238 -1.556 -1.370 -1.29 -1.23", "O6 0.504 0.948 2.260 -1.24 -1.07", "O7 -1.735 -1.162 -1.385 -1.26 -1.03", "Zr8 2.234 0.013 -2.473 +2.66 -0.80", "Zr9 -0.332 -2.257 2.447 +2.65 -0.67", "O10 -2.157 1.757 1.863 -1.32 -0.53", "Zr11 2.236 -0.024 2.517 +2.63 -0.84", "Zr12 -0.316 -2.287 -2.469 +2.66 -0.68", "Hf13 2.604 -2.303 -0.017 +2.64 -0.77", "Hf14 -2.628 -2.322 0.013 +2.64 -0.74", "O15 0.536 1.024 -3.367 -1.33 -0.60", "Zr16 -0.343 2.607 -2.439 +2.63 -0.86"]}, "primitive_cell_Å": ["0.0000 5.0511 0.0000", "-0.0077 0.0000 5.0781", "5.2654 0.0000 -0.0080"], "supercell_matrix": [[-2, 1, -1], [1, -2, -1], [-1, -2, 1]], "nearest_image_Å": 12.5}, "run_times": ["r²SCAN relaxation in VASP, with core levels and a triplet's single point (143 atoms): 1,388 s on 16 vCPUs (AMD EPYC).", "r²SCAN relaxation of the perfect cell in VASP, with core levels (144 atoms): 748 s on 16 vCPUs (AMD EPYC).", "r²SCAN single point in VASP, and its Bader charges in critic2, 2 runs (143 to 144 atoms): 243 to 245 s each on 16 vCPUs (AMD EPYC, Intel Xeon).", "r²SCAN single points without a core hole and with each, in VASP, from a semilocal warm-up, 4 runs (143 to 144 atoms): 438 to 1,071 s each on 16 vCPUs (AMD EPYC, Intel Xeon).", "HSE06 single point without a core hole, in VASP, from a semilocal warm-up, 2 runs (143 to 144 atoms): 1,276 to 1,365 s each on 16 vCPUs (AMD EPYC).", "HSE06 single point with a core hole, in VASP, from a semilocal warm-up, 9 runs (143 to 144 atoms): 953 to 1,938 s each on 16 vCPUs (AMD EPYC, Intel Xeon).", "PBEsol single points without a core hole and with each, in VASP, from a semilocal warm-up, 4 runs (143 to 144 atoms): 208 to 628 s each on 16 vCPUs (AMD EPYC).", "PBEsol single point without a core hole, in VASP, from a semilocal warm-up (144 atoms): 122 s on 16 vCPUs (AMD EPYC)."]}